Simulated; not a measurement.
{"formula": "Cu2CdGeSe2S2", "space_group": "C2", "property": "doping limits", "method": {"name": "r²SCAN supercells of the charged native defects, at one k-point, corrected for their size, and set against HSE06's band edges", "program": "VASP 6.6.1, with our DFT code for the band edges and the permittivity, and pydefect 0.10.1 for the correction", "known_error": "Where two crystals' limits differed by 0.75 eV or more, the one with the lower value had reached the higher measured carrier density in 26 of 26 p-type pairs, mostly against three oxides, and 36 of 47 n-type ones, and in wide gaps the limits can be too hopeful by 0.7 eV or more."}, "notes": ["A limit is the Fermi level at which the first of these native defects costs nothing, and says nothing of whether a dopant dissolves or is shallow.", "The remaining notes are on the crystal's structure and ground state.", "r²SCAN puts Cu's and Ag's filled d levels too high, so such a compound's gap is typically 0.6 to 1.1 eV too narrow, and can close."], "caution": "Some of these results are doubtful; see the notes after them.", "structure": {"cell": {"a": 12.092, "b": 5.626, "c": 5.64, "beta": 117.02}, "sites": [["Cu", "4c", 0.2505, 0, 0.2798], ["Cd", "2a", 0, 0.4955, 0], ["Ge", "2b", 0, 0.015, 0.5], ["Se", "4c", 0.1381, 0.7775, 0.8663], ["S", "4c", 0.1313, 0.2344, 0.4021]], "relaxed_in": "r²SCAN", "starting_structure": "a calculated one from the Open Quantum Materials Database"}, "values": {"host_band_gap_eV": 1.2, "p_type_limit_above_valence_band_eV": 0.07, "n_type_limit_below_conduction_band_eV": 0.4, "growth_for_these_limits": "the only one that competing phases leave"}, "ground_state": {"method": "r²SCAN", "program": "our DFT code", "energy_above_hull_meV_per_atom": 12, "magnetic_order": "none"}, "notes_on_the_results": {"notes": ["The limits are from vacancies of Cu, Cd, Ge, Se and S; interstitial Cu, Cd, Ge, Se and S; the antisites S on Cu, S on Cd, S on Ge, Se on Cu, Se on Cd, Se on Ge, Cu on S, Cu on Se, Cd on S, Cd on Se, Cd on Cu, Ge on Cu, Ge on Cd, Cu on Cd, Cu on Ge, Cd on Ge, Ge on S and Ge on Se. Net charges are in brackets, with any spin. With its electrons paired, each is taken at its usual charges, or, if it has none, at growing charges of both signs, up to one that is too great for it, and beyond 4 only as far as its ions' full charges lead. Unpaired electrons are tried where one of those states has a level for them. A listed state needn't be the defect's stable one anywhere in the gap, and at a high charge may include carriers that the host traps beside it. The supercell has 48 atoms, and its images lie 10.4 Å apart. There, at one mean-value k-point, away from Γ, VASP relaxed 109 defect structures with PBEsol, and then, with r²SCAN, each defect's best at each charge that it held. A relaxation stops, often at its first step in the second functional, once it is predicted to gain under 4 meV more in the first or 8 meV in the second, and that gain is counted. One that runs out of steps may have up to 50 meV left. The size correction (after Kumagai and Oba) uses a static permittivity of 11.2 to 11.5 by axis, from our DFT code's perturbation theory with r²SCAN. That functional gives this crystal a direct gap of only 0.44 eV, so the permittivity is a rough one, from a coarse k-mesh that avoids the points of high symmetry.", "Aligned by the mean electrostatic potential, HSE06's valence-band top lies 0.59 eV below r²SCAN's, and its conduction-band bottom 0.15 eV above r²SCAN's, whose gap is 0.46 eV with the supercell's settings. The chemical potentials are bounded by the crystal's competing phases, calculated in our DFT code with r²SCAN at 0 K. Any lower form of its own formula is ignored. These energies put the crystal 12 meV per atom above its competing phases of other formulas, which is within the functional's error, so it is taken as level with them, which narrows the chemical potentials' range or fixes them.", "p-type limit: 0.07 eV, counted from the valence-band top into the gap. With the Fermi level there, Cd on Cu (+) costs nothing. By HSE06's edges that is too near the edge to tell whether p-type doping is hindered. This is with chemical potentials, counted from the elements at 0 K, of −0.20 eV for Cu, −1.05 eV for Cd, 0.00 eV for Ge, −0.48 eV for Se and −0.71 eV for S, in equilibrium with elemental Ge, solid CdSe from the Materials Project, solid GeSe₂ from the Materials Project, solid Cu₅Ge₂S₇ (structure by analogy) and solid Cu₅Ge₂Se₇ (structure by analogy). The limit depends on how stable solid Cu₅Ge₂Se₇ really is, for which only a predicted structure was used.", "In that growth, with the Fermi level at the valence-band top, the formation energies, in the order in which the donors would pin it, are −0.07 eV for Cd on Cu (+), 0.16 eV for Ge on Cd (2+), 0.70 eV for Ge on Cu (3+), 0.73 eV for Ge on Cu (2+, spin 1/2), 0.41 eV for Ge on Cd (+, spin 1/2), 0.66 eV for interstitial Cu (+), 0.84 eV for Ge on Cu (+), 1.81 eV for interstitial Cd (2+), 1.84 eV for interstitial Ge (2+), 2.77 eV for Cd on S (2+), 2.94 eV for Cd on Se (2+), 1.63 eV for Cu on S (+), 2.14 eV for Cd on S (+, spin 1/2), 2.31 eV for Se on Cu (+), 2.72 eV for interstitial Cd (+, spin 1/2), 2.72 eV for Cd on Se (+, spin 1/2), 2.94 eV for Cu on Se (+), 3.24 eV for Se on Ge (+, spin 1/2), 3.33 eV for S on Ge (+, spin 1/2) and 3.54 eV for S on Cu (+). Where a defect costs more at a greater charge, by these energies it never takes that charge with the Fermi level in the gap. Cd on Cu (+) has 2 S at 2.52 Å and 2 Se at 2.61 Å, where Cu had 2 S at 2.28 Å and 2 Se at 2.44 Å.", "n-type limit: 0.40 eV, counted from the conduction-band bottom into the gap. With the Fermi level there, Cu on Cd (−) costs nothing. This is in the same growth. The limit depends on how stable solid Cu₅Ge₂Se₇ really is, for which only a predicted structure was used.", "In that growth, with the Fermi level at the conduction-band bottom, the formation energies, in the order in which the acceptors would pin it, are −0.40 eV for Cu on Cd (−), −0.27 eV for the Cu vacancy (−), −0.08 eV for the Cd vacancy (2−), 0.82 eV for Cd on Ge (2−), 0.86 eV for Cu on Ge (2−, spin 1/2), 1.45 eV for Cu on Ge (3−), 3.28 eV for the Ge vacancy (4−), 1.71 eV for Ge on Se (2−), 2.63 eV for the Ge vacancy (3−, spin 1/2), 2.92 eV for Cu on Se (3−), 2.04 eV for Ge on S (2−), 2.14 eV for the Se vacancy (2−), 3.23 eV for Cu on S (3−), 2.16 eV for the S vacancy (2−), 4.47 eV for Cd on Se (4−), 5.99 eV for Cd on Se (5−, spin 1/2), 4.84 eV for Cd on S (4−), 3.80 eV for Cd on Se (3−, spin 1/2), 4.12 eV for Cd on S (3−, spin 1/2), 2.75 eV for Cu on S (2−, spin 1/2), 4.63 eV for interstitial Se (3−, spin 1/2), 3.15 eV for Cu on Se (2−, spin 1/2), 3.23 eV for Cd on Se (2−), 1.66 eV for Ge on S (−, spin 1/2), 3.34 eV for interstitial S (2−), 3.44 eV for Cd on S (2−), 1.78 eV for the S vacancy (−, spin 1/2), 3.61 eV for interstitial Se (2−), 1.81 eV for the Se vacancy (−, spin 1/2), 2.30 eV for Ge on Se (−, spin 1/2), 2.49 eV for Cu on S (−), 2.57 eV for Cu on Se (−), 3.07 eV for interstitial S (−, spin 1/2), 3.13 eV for Cd on Se (−, spin 1/2), 3.34 eV for Cd on S (−, spin 1/2) and 3.37 eV for interstitial Se (−, spin 1/2). Where a defect costs more at a greater charge, by these energies it never takes that charge with the Fermi level in the gap. For Cd on S (5−) there is only a rough estimate from PBEsol, by which it would pin the Fermi level later. Cu on Cd (−) has 2 S at 2.33 Å and 2 Se at 2.49 Å, where Cd had 2 S at 2.56 Å and 2 Se at 2.65 Å.", "The S vacancy (2+), the S vacancy (+), the Se vacancy (2+), the Se vacancy (+), interstitial Ge (4+), interstitial Ge (3+), S on Cu (3+), S on Cu (2+), S on Cd (4+), S on Cd (2+), S on Cd (3+), S on Cd (+), S on Ge (2+), Se on Cu (3+), Se on Cu (2+), Se on Cd (4+), Se on Cd (2+), Se on Cd (3+), Se on Cd (+), Se on Ge (2+), Cu on S (3+), Cu on S (2+), Cu on Se (3+), Cu on Se (2+), Cd on S (4+), Cd on S (3+), Cd on Se (4+) and Cd on Se (3+) are left out, since each doesn't hold that charge here, and takes electrons from the valence band or from distant atoms. Whether a defect holds a charge was tested only in PBEsol or r²SCAN, so a state that is left out might be held with the Fermi level between r²SCAN's band edge and HSE06's. The p-type limit lies beyond r²SCAN's own band edge, so such a state could pin the Fermi level sooner. A hole or an electron in a wide orbital that is made of a band's own states is taken to move with that band's edge from r²SCAN to HSE06. The formation energies above include that change, which is 1.19 eV for S on Cu (+), 0.59 eV for Se on Ge (+, spin 1/2), 1.19 eV for Cu on Se (+), 1.19 eV for Cd on S (2+), 1.19 eV for Cd on Se (2+), 0.59 eV for Cd on Se (+, spin 1/2), 0.59 eV for Cu on Se (2−, spin 1/2) and 0.59 eV for Ge on Se (−, spin 1/2)."]}, "run_times": {"this_property": ["Our DFT code, r²SCAN single point (8 atoms, 60 k-points): 11 s on 4 vCPUs (Intel Xeon 6975P-C).", "Our DFT code, HSE06 single point with band energies (8 atoms, 5×5×5 k-mesh, bands at 2 k-points): 2.0 min on 16 vCPUs (AMD EPYC).", "Our DFT code, r²SCAN single point with band energies (8 atoms, 5×5×5 k-mesh, bands at 4 k-points): 14 s on 4 vCPUs (AMD EPYC).", "Our DFT code, r²SCAN DFPT permittivity and Born charges with their ground state (8 atoms, 48 k-points): 1.8 min on 16 vCPUs (AMD EPYC).", "Our DFT code, r²SCAN DFPT Γ-point phonons with their ground state (8 atoms, 48 k-points): 12 min on 16 vCPUs (AMD EPYC).", "pydefect, finite-size charge corrections, 166 runs: 2 to 4 s each on 4 vCPUs, summing to 6.2 min.", "Its runs, timed or not, include those on the perfect crystal, and any on an element, but not those behind its hull of competing phases."]}}